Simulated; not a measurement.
{"formula": "GeAs2Te4", "space_group": "R-3m", "property": "band gap under pressure", "method": {"name": "r²SCAN+rVV10, from cells of slightly less and more volume with the shape and atoms relaxed, at 0 K", "program": "dft", "known_error": "In our tests of r²SCAN on nine mostly stiff crystals without moments, the gap's dE/d ln V was on average 1.0 eV from the measured one and its dE/dP 7 meV per GPa, though a soft crystal's error per GPa can be many times that."}, "notes": ["Its molecules, chains or layers are only weakly bound to one another, so the modulus, and any slope per GPa, is rough.", "The remaining notes are on the crystal's structure and ground state.", "The ground state's two gaps alone don't show whether spin–orbit coupling has inverted the bands.", "With spin–orbit coupling a gap in r²SCAN+rVV10 is usually too narrow, unless the bands are inverted, so it needn't be nearer the real one than the gap without."], "caution": "Some of these results are doubtful; see the notes after them.", "values": {"gap_slope_with_pressure_meV_per_GPa": -111, "gap_slope_with_log_volume_eV": 3.78, "least_direct_gap_slope_with_log_volume_eV": null, "hydrostatic_bulk_modulus_GPa": 34.1}, "structure": {"cell": {"a": 4.094, "c": 39.771}, "sites": [["Ge", "3a", 0, 0, 0], ["As", "6c", 0, 0, 0.4237], ["Te", "6c", 0, 0, 0.1295], ["Te", "6c", 0, 0, 0.2896]], "relaxed_in": "r²SCAN+rVV10", "starting_structure": "a calculated one from the Materials Project"}, "ground_state": {"method": "r²SCAN+rVV10", "program": "dft", "energy_above_hull_meV_per_atom": 22, "band_gap_eV": 0.25, "band_gap_with_spin_orbit_eV": 0.1, "magnetic_order": "none"}, "notes_on_the_results": {"notes": ["With 1% less and more volume (steps of 0.01 in ln V), and the shape and atoms relaxed, the pressure changes by +0.36 and −0.32 GPa, which is a bulk modulus of 34.1 GPa. Each 1% of volume changes a by 0.15% and c by 0.71%.", "The r²SCAN+rVV10 gap changes by −38 meV when squeezed and by +38 meV when stretched, so dE/d ln V is 3.78 eV and dE/dP is −110.9 meV per GPa.", "The least direct gap changes by −74 meV when squeezed and by +35 meV when stretched. Those make no single slope. The squeezed side alone gives a dE/d ln V of 7.42 eV and the stretched side 3.51, and neither counts as a result.", "Its elastic constants give a hydrostatic bulk modulus of 36.8 GPa instead, so the modulus and any slopes are rough.", "Spin–orbit coupling more than halves the gap in r²SCAN+rVV10, so these values, which leave it out, may be far off.", "The remaining notes are on the crystal's structure and ground state.", "In r²SCAN+rVV10, a gap as narrow as this crystal's is often half the real one, or less."]}, "run_times": {"this_property": ["r²SCAN+rVV10 relaxation in a fixed cell, 7 runs (7 atoms, 256 k-points): from 6 s (1 step) to 43 s (3 steps) on 16 vCPUs, summing to 2.4 min.", "r²SCAN+rVV10 single point with band energies, 3 runs (7 atoms, 128 k-points): from 19 s (bands at 92 k-points) to 33 s (bands at 93 k-points) on 4 vCPUs (Intel Xeon), summing to 76 s.", "Together these used 43 vCPU-minutes."]}}